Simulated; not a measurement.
{"formula": "BaTiSi3O9", "space_group": "P-6c2", "property": "dielectric response", "method": {"name": "r²SCAN perturbation theory, at 0 K", "program": "dft", "known_error": "In our tests against measurements, in r²SCAN, electronic permittivities under 5, in transition metals' compounds, were typically 10% off (4 crystals), and static ones under 20 were 4% off (85, mostly measured at room temperature)."}, "notes": ["The indices and the reflectance, at normal incidence, hold well below the gap and above the vibrations, and the polarisability is by Clausius and Mossotti's relation. A single permittivity is a mean over directions, and the single index and the reflectance follow from the mean electronic permittivity. The principal indices are listed lowest first, and the birefringence is their spread.", "Tensors have x along a and y in the plane of a and b, and a Born tensor is that of the atom at its site's listed position, with a row for each direction of the field. An element's sites are numbered in the structure's order.", "The listed frequencies are harmonic, at Γ and transverse, with each degenerate set given once. Stability away from Γ wasn't calculated.", "The static permittivity is for a cell that keeps its shape, so it leaves out any part from a piezoelectric strain.", "The remaining notes are on the crystal's structure and ground state.", "In a wide-gap oxide of Ti, V, Nb, Ta, Mo or W, the gap in r²SCAN is typically 0 to 15% below the measured edge of absorption, by our tests."], "values": {"static_permittivity": 10.5, "electronic_permittivity": 3.13, "ionic_permittivity": 7.33, "refractive_index": 1.77, "principal_refractive_indices": [1.755, 1.755, 1.801], "birefringence": 0.047, "reflectance_below_the_gap": 0.077, "electronic_polarisability_Å3_per_formula_unit": 18.6, "static_permittivity_tensor": [[10.1, 0, 0], [0, 10.1, 0], [0, 0, 11.3]], "electronic_permittivity_tensor": [[3.08, 0, 0], [0, 3.08, 0], [0, 0, 3.24]], "born_charges_e": [{"site": "Ba", "mean": 2.75, "tensor": [[3.05, 0, 0], [0, 3.05, 0], [0, 0, 2.15]]}, {"site": "Ti", "mean": 5.2, "tensor": [[4.86, 0, 0], [0, 4.86, 0], [0, 0, 5.88]]}, {"site": "Si", "mean": 3.59, "tensor": [[2.89, -0.18, 0], [0.47, 4.05, 0], [0, 0, 3.84]]}, {"site": "O1", "mean": -1.91, "tensor": [[-1.53, 0.65, 0], [0.38, -2.93, 0], [0, 0, -1.28]]}, {"site": "O2", "mean": -2.17, "tensor": [[-1.69, -0.42, 0.79], [-0.55, -2.18, 0.59], [0.95, 0.73, -2.62]]}], "infrared_active_frequencies_cm-1": [69, 110, 157, 160, 263, 287, 301, 350, 372, 374, 394, 434, 473, 565, 746, 751, 918, 923, 931, 1024, 1029], "permittivity_that_each_adds": [0.67, 2.06, 0.01, 0.11, 0.09, 0.01, 1.55, 0.44, 0.66, 0.01, 0.01, 0.46, 0.13, 0.02, 0.07, 0.21, 0.25, 0.41, 0.02, 0.04, 0.08], "other_optical_frequencies_cm-1": [69, 75, 124, 155, 185, 198, 201, 218, 231, 261, 280, 318, 346, 347, 367, 391, 423, 490, 502, 532, 535, 570, 570, 595, 635, 655, 944, 955, 969, 974, 1013, 1056, 1135], "highest_polar_longitudinal_frequency_cm-1": 1105}, "measured": ["The measured refractive index is 1.802, for visible light polarised along c (quoted by Fleischer et al., U.S. Geological Survey Bulletin 1627, 1984).", "The measured refractive index is 1.756, for visible light polarised in the basal plane (quoted by Fleischer et al., U.S. Geological Survey Bulletin 1627, 1984).", "An index that is measured with visible or near-infrared light lies above its long-wavelength limit, and the more so the nearer the light is to the gap.", "Measured: refractive index 1.76 (benitoite, at 589 nm, single value).", "Measured: refractive index 1.76 (benitoite, at 589 nm, single listed value).", "Measured: size of the birefringence 0.047 (benitoite, single crystal, natural gem).", "Measured: size of the birefringence 0.047 (benitoite, single crystal, at 589 nm).", "Measured: size of the birefringence 0.047 (benitoite, natural mineral)."], "structure": {"cell": {"a": 6.653, "c": 9.797}, "sites": [["Ba", "2a", 0, 0, 0], ["Ti", "2c", "1/3", "2/3", 0], ["Si", "6k", 0.448, 0.0443, 0.25], ["O", "6k", 0.4124, 0.2723, 0.25], ["O", "12l", 0.0969, 0.421, 0.1131]], "relaxed_in": "r²SCAN", "starting_structure": "a measured one from the Crystallography Open Database"}, "ground_state": {"method": "r²SCAN", "program": "dft", "energy_above_hull_meV_per_atom": 0, "magnetic_order": "none"}, "notes_on_the_results": {"notes": ["Of the 7.33 that the ions add to the mean permittivity, 2.06 comes from the vibration at 110 cm⁻¹ (kinetic energy 66% Ba, 20% O and 11% Si), 1.55 from that at 301 cm⁻¹ (51% Ti and 48% O) and 0.67 from that at 69 cm⁻¹ (66% Ba and 17% O). The polar vibrations' mean frequency, weighted by what each adds and taken over inverse squares, is 145 cm⁻¹.", "The lowest optical vibration's kinetic energy is 66% Ba and 17% O, and the highest one's 63% O and 37% Si."]}, "run_times": {"this_property": ["r²SCAN DFPT Γ-point phonons, permittivity and Born charges with their ground state (28 atoms, 48 k-points): 6.3 min on 16 vCPUs (AMD EPYC)."]}}